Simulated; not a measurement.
{"formula": "Cs6CdF8", "space_group": "R-3", "property": "band gap", "method": {"name": "HSE06, without phonons or spin–orbit coupling, but for the values that name the coupling", "program": "dft"}, "notes": ["Coordinates of k are in the reciprocal axes of the conventional cell."], "values": {"band_gap_eV": 6.87, "gap_type": "direct", "valence_top_at": "Γ", "conduction_bottom_at": "Γ", "least_direct_gap_eV": 6.87, "band_gap_with_spin_orbit_eV": 6.86}, "structure": {"cell": {"a": 8.474, "c": 17.424}, "sites": [["Cs", "18f", 0.0226, 0.4053, 0.913], ["Cd", "3a", 0, 0, 0], ["F", "6c", 0, 0, 0.343], ["F", "18f", 0.0106, 0.2259, 0.0735]], "relaxed_in": "r²SCAN", "starting_structure": "a calculated one from the Alexandria database"}, "ground_state": {"method": "r²SCAN", "program": "dft", "energy_above_hull_meV_per_atom": 49, "band_gap_eV": 5.67, "magnetic_order": "none"}, "notes_on_the_results": {"notes": ["The valence bands are as high at the zone-boundary point k = (0, 0, 1.5), to within 0.01 eV.", "The gap with spin–orbit coupling is HSE06's, less the 0.01 eV that the coupling takes from the gap in r²SCAN on this structure."], "on_the_method": {"known_error": "In our tests on 19 halides to which it gave over 6 eV, HSE06 was 2 eV narrower than the measured gap on average."}}, "run_times": {"this_property": ["HSE06 single point with band energies (15 atoms, 3×3×3 k-mesh, bands at 3 k-points): 30 s on 16 vCPUs (Intel Xeon).", "r²SCAN+SOC single point with band energies (15 atoms, 3×3×3 k-mesh, with a search for the band edges over many further k-points): 7 s on 16 vCPUs (AMD EPYC).", "Together these used 9.9 vCPU-minutes.", "Of these, the runs added for a study of the band edges with spin–orbit coupling (methods run: r²SCAN+SOC) used 1.9 vCPU-minutes.", "A calculation may also rest on runs that weren't added for it."]}}